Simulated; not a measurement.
{"formula": "La2Ag4GaAl3", "space_group": "P-4m2", "property": "plasma frequency and Fermi velocity", "method": {"name": "r²SCAN", "program": "The DFT code and BoltzTraP2 26.3.1", "known_error": "In our tests on 28 metals, its plasma frequencies missed the measured ones by 13% in the median and were mostly too high, most of all in the magnets Fe and FeSn, at 1.7 and 2.6 times the measured."}, "notes": ["BoltzTraP2 interpolated the bands from 1560 irreducible k-points. The sums over the Fermi surface are at 300 K, without spin–orbit coupling. The plasma frequency is Drude's, unscreened. All electrons are taken to have one mean free path λ, which isn't calculated. Correlations that make electrons heavier are left out."], "values": {"plasma_frequency_eV": 4.73, "rms_fermi_velocity_1e5_m_per_s": 5.49, "resistivity_times_mean_free_path_1e-16_ohm_m2": 13.0, "lowest_plasma_frequency_eV": 3.7, "highest_plasma_frequency_eV": 5.16, "resistivity_times_mean_free_path_along_best_axis_1e-16_ohm_m2": 11.0, "resistivity_times_mean_free_path_along_worst_axis_1e-16_ohm_m2": 20.2}, "structure": {"cell": {"a": 4.453, "c": 10.748}, "sites": [["La", "2g", 0, 0.5, 0.2534], ["Ag", "1a", 0, 0, 0], ["Ag", "1b", 0.5, 0.5, 0], ["Ag", "2g", 0, 0.5, 0.6305], ["Ga", "1c", 0.5, 0.5, 0.5], ["Al", "1d", 0, 0, 0.5], ["Al", "2g", 0, 0.5, 0.8697]], "relaxed_in": "r²SCAN", "starting_structure": "a calculated one from the Alexandria database"}, "ground_state": {"method": "r²SCAN", "program": "dft", "energy_above_hull_meV_per_atom": 62, "magnetic_order": "none"}, "notes_on_the_results": {"notes": ["The plasma frequency is 5.16 eV in the ab plane and 3.70 along c, with a root mean square of 4.73. On their own k-mesh, these sums have 0.60 states per eV and atom at the Fermi level.", "The resistivity times λ is 11.0 × 10⁻¹⁶ Ω m² in the ab plane and 20.2 along c, with a harmonic mean of 13.0."]}, "run_times": {"this_property": ["r²SCAN single point with band energies (10 atoms, 200 k-points, bands at 50 k-points): 24 s on 4 vCPUs (AMD EPYC).", "r²SCAN single point with band energies, 9 runs (10 atoms, 200 k-points): from 13 s (bands at 105 k-points) to 48 s (bands at 780 k-points) on 16 vCPUs (AMD EPYC), summing to 4.6 min.", "BoltzTraP2, band interpolation and Boltzmann transport, 5 runs (10 atoms, 7 bands): from 5 s (105 irreducible k-points) to 17 s (1,560 irreducible k-points) on 4 vCPUs (Intel Xeon), summing to 40 s.", "Together these used 78 vCPU-minutes."]}}